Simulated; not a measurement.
{"step": "Al(Me-amd)Cl* → AlCl* + Me-amd*", "abbreviations": {"Me-amd": "N,N'-dimethylacetamidinate, C4H9N2"}, "face": "θ-CuAl₂(101)", "about": "Part of a network of reactions for the thermal atomic layer deposition of CuAl2 on itself. The slab was cut from the crystal at rev-vdW-DF2's lattice (a = 6.044, c = 4.870 Å), and is 6.3 Å thick, with its lowest 42% of atoms held and Al and Cu outermost. In rev-vdW-DF2 its surface energy is 20% above that of the lowest face that was tried, (001), at chemical potentials midway between those of the film's equilibria with its two neighbouring solids. In rev-vdW-DF2's tests of this slab with Cl, CO and an adatom, a finer k-mesh than the energies' moved an energy of adsorption by up to 0.03 eV (2.5%), a wider cell (where the site was the same) by 0.01 eV (1.1%), and more held layers by 0.11 eV (10.4%), where the percentages are of those energies' mean size. By rev-vdW-DF2's static energies this ending would take up more Al even at the film's Al-poor limit, so a lone fragment here binds to a face that would probably be partly covered. The film is taken to be this form of the crystal, though it may grow in another, or be amorphous.", "method": "Plane-wave PAW DFT in our DFT code. rev-vdW-DF2 made the structures and vibrations, from starts that learned potentials proposed, and r²SCAN+rVV10, optB88-vdW and RPBE are single points on those structures. optB88-vdW is close kin to rev-vdW-DF2, so their agreement shows little, and RPBE has no dispersion, so it binds large fragments too weakly. A star marks what is adsorbed. Each fragment is alone in its cell on a clean face, where a film that grows is crowded and rough. Energies are electronic, with no zero-point energy unless they say so. The slab is Al48Cu24, with its lowest 30 atoms held, in a cell of 1.41 nm² by 25 Å, with a dipole correction. Its k-mesh is 2×2 shifted for structures and 3×3 shifted for energies, which are extrapolated from a Gaussian smearing of 0.2 eV. Each energy had a search for lower electronic states. rev-vdW-DF2's also tested for a magnet, and the other methods have spin only where it found one. Wavenumbers are with the slab held still, so by the reduced mass the stretch of a bond to one of its atoms is too low, by up to about half where that atom is much the lighter. Reactants and products are each at their lowest found, and apart, from runs that aren't among those timed here. Atoms count as bonded within 1.22 times the sum of their covalent radii plus 0.1 Å, and hollows of different stacking aren't told apart.", "search": "The learned potential PET-MAD began 32 scans, and refined the lowest, which it also tried at 24 other places. Another learned potential climbed from 32 copies of the lowest tops. DFT tried 3 of the lowest paths, and a lower one may exist. Moves between sites and conformers are taken to be faster than the step. One calculator jumped between all these structures, which is the likely cause of any warning on its trajectory's energy.", "known_errors": ["Against 15 barriers of small molecules on Ru, Rh, Ir and NiAl, derived from measurements (three are those of functionals that match molecular beams, one of them RPBE), the mean absolute error was 0.41 eV (46% of the mean size) in rev-vdW-DF2, 0.50 (55%) in r²SCAN+rVV10, 0.35 (39%) in optB88-vdW and 0.16 (18%) in RPBE. On average rev-vdW-DF2 put the 7 from the gas 0.56 eV (77%) too low, the 5 splittings on the surface 0.29 eV (31%) too low and the 3 recombinations 0.28 eV (22%) too high. In rev-vdW-DF2, 29 differences between them of over 0.2 eV (0.87 on average) were 58% off, and 86% had the right sign. So rev-vdW-DF2 missed our pass mark (0.2 eV and 25%, with differences under 50% off and 85% right in sign). RPBE met it. Trends between faces are barely tested. No measured case had a halogen, a precursor or a large ligand, or was on Mo or a silicide.", "In all 26 whole reactions that were checked against tabulated enthalpies (of metal halides, carbonyls and RuO₄), all four methods put the way from the gaseous precursor to the film too far uphill, by a mean 1.6 to 1.9 eV a molecule (47% to 57% of the mean size). Their spread doesn't show this error, and how it's shared among the steps is unknown.", "A random 162 steps were searched again on PET-MAD alone, about three times as hard and from another seed. In rev-vdW-DF2 its top was over 0.1 eV lower (about 14% of a typical barrier) in 24, and that much higher in 11. Only 10 of the lower ones were converged saddles that lead to the products, and those were at most 0.5 eV lower.", "As a test of the program alone, VASP made r²SCAN+rVV10 single points on the same structures for 1099 steps of smaller fragments without spin. Its barriers differed from our DFT code's by a mean 0.004 eV (0.6% of their mean size), and by at most 0.03."], "outcome": "The top is a saddle that was converged on DFT's forces, with a negative curvature along its mode. DFT relaxations from its two sides gave the structures before and after it. Those could stop at 0.05 eV/Å, so either may be a shelf and no true minimum. It's the highest point of a path of several stages, not all of which DFT followed.", "top_above_the_reactants_eV": {"rev-vdW-DF2": 0.43, "r²SCAN+rVV10": 0.61, "optB88-vdW": 0.49, "RPBE": 0.51, "range": "0.18 eV, 35% of their mean size (0.18 eV without RPBE)"}, "reaction_energy_eV": {"rev-vdW-DF2": 0.3, "r²SCAN+rVV10": 0.45, "optB88-vdW": 0.36, "RPBE": 0.15, "range": "0.30 eV, 95% of their mean size (0.15 eV without RPBE)", "signs": "agree"}, "rates": {"about": "By transition-state theory, at kT/h over the highest in free energy of the top and the two sides, with no tunnelling, diffusion or count of equivalent paths. Where two fragments meet, a constant is per site, and is to be multiplied by both coverages. The adsorbate's atoms vibrate harmonically on a rigid slab, with imaginary modes and those under 50 cm⁻¹ raised to that, which understates the entropy of what is loosely bound.", "°C": [200, 300, 400], "forward": {"rev-vdW-DF2_zero_point_change_to_the_top_eV": 0.02, "rev-vdW-DF2_prefactor_over_the_top_at_300_°C_per_s": "1.7e+11", "log10_rate_constant_per_s": {"rev-vdW-DF2": [6.5, 7.3, 7.9], "r²SCAN+rVV10": [4.6, 5.7, 6.5], "optB88-vdW": [5.9, 6.8, 7.5], "RPBE": [5.7, 6.6, 7.3], "range": [1.9, 1.6, 1.4], "range_without_RPBE": [1.9, 1.6, 1.4]}}, "backward": {"rev-vdW-DF2_zero_point_change_to_the_top_eV": 0.0, "rev-vdW-DF2_prefactor_over_the_top_at_300_°C_per_s": "4.6e+11", "log10_rate_constant_per_s": {"rev-vdW-DF2": [10.2, 10.4, 10.6], "r²SCAN+rVV10": [9.9, 10.2, 10.4], "optB88-vdW": [10.3, 10.5, 10.7], "RPBE": [7.8, 8.5, 8.9], "range": [2.5, 2.0, 1.8], "range_without_RPBE": [0.4, 0.3, 0.3]}}}, "in_rev-vdW-DF2": {"apart": {"Al(Me-amd)Cl*": "Al to 1 Al and 1 Cu; N to 1 Al", "AlCl*": "Al to 5 Al and 1 Cu", "Me-amd*": "N to 1 Al (×2)"}, "along_the_path": {"before": {"eV_against_the_top_on_the_structures_mesh": -0.1, "parting_Al1–N6_Å": 2.08, "bonded": "Al to 3 Al and 1 Cu; N to 1 Al (×2)"}, "top": {"eV_against_the_top_on_the_structures_mesh": 0.0, "parting_Al1–N6_Å": 2.68, "bonded": "Al to 3 Al and 1 Cu; N to 1 Al (×2)"}, "after": {"eV_against_the_top_on_the_structures_mesh": -0.1, "parting_Al1–N6_Å": 3.61, "bonded": "Al to 3 Al and 2 Cu; N to 1 Al (×2)"}}, "at_the_top": {"bonds_to_the_slab_Å": {"Al1–Cu(s)": [2.5], "Al1–Al(s)": [2.69, 2.71, 3.0], "N6–Al(s)": [1.96], "N12–Al(s)": [1.99]}, "own_bonds_Å": {"C2–N6": 1.48, "N6–C7": 1.37, "C7–C8": 1.5, "C7–N12": 1.32, "N12–C13": 1.47, "Al1–Cl17": 2.18}, "bader_charge_e": -0.63, "bader_charges_e": {"Al1": 1.14, "C2": 0.28, "N6": -1.4, "C7": 0.99, "C8": 0.01, "N12": -1.36, "C13": 0.3, "Cl17": -0.82}, "work_function_eV": {"clean": 4.6, "with_it": 3.99}, "d_band_centre_of_the_bonded_atoms_when_clean_eV": -3.3, "largest_move_of_a_slab_atom_Å": 0.98, "wavenumbers_cm-1": "66i 46 68 96 101 105 117 126 161 200 217 229 235 269 281 323 368 434 444 512 562 611 814 939 1000 1016 1072 1089 1102 1120 1139 1323 1352 1378 1402 1409 1424 1438 1439 1451 1461 1513 2916 2922 2952 2977 2982 2992 3021 3034 3088", "structure_Å": "Al1 0.00 0.00 1.06; C2 -2.47 -1.70 2.67; H3 -3.15 -2.52 2.96; H4 -3.07 -0.96 2.12; H5 -2.06 -1.21 3.57; N6 -1.39 -2.18 1.78; C7 -0.41 -2.94 2.37; C8 -0.55 -3.28 3.83; H9 -0.32 -2.38 4.43; H10 -1.57 -3.58 4.06; H11 0.13 -4.08 4.13; N12 0.63 -3.34 1.66; C13 1.69 -4.11 2.34; H14 2.47 -4.35 1.61; H15 1.31 -5.07 2.74; H16 2.15 -3.52 3.15; Cl17 0.10 0.37 3.20; Al(s) 0.08 -0.75 -1.84; Al(s) -1.99 0.72 -0.64; Cu(s) 2.04 -0.67 -0.21; Al(s) 1.46 1.93 -0.13; Al(s) -2.06 -2.34 -0.05; Al(s) 1.03 -3.02 -0.26"}}, "notes_on_the_results": {"doubts": ["The top moves an atom of the slab by 0.98 Å, so it doesn't simply lie on the face as that was cut."]}, "run_times": ["a search for a fragment's poses with the learned potential PET-MAD (89 atoms): 574 s on 16 vCPUs (AMD EPYC).", "a search for a step's saddles with the learned potential PET-MAD (89 atoms): 3,403 s on 16 vCPUs (Intel Xeon).", "rev-vdW-DF2 search for a saddle and its ends in our DFT code, with the learned potential PET-MAD choosing the steps, 2 runs (89 atoms): 559 to 1,658 s each on 16 vCPUs (Intel Xeon).", "rev-vdW-DF2 relaxation of a slab in our DFT code (72 atoms): 53 s on 16 vCPUs (Intel Xeon).", "rev-vdW-DF2 single point on a slab in our DFT code, with a search for lower electronic states, 3 runs (72 to 89 atoms): 18 to 402 s each on 16 vCPUs (AMD EPYC, Intel Xeon).", "r²SCAN+rVV10 single point on a slab in our DFT code, with a search for lower electronic states, 2 runs (72 to 89 atoms): 133 to 322 s each on 16 vCPUs (AMD EPYC, Intel Xeon).", "optB88-vdW single point on a slab in our DFT code, with a search for lower electronic states, 2 runs (72 to 89 atoms): 32 to 96 s each on 16 vCPUs (Intel Xeon).", "RPBE single point on a slab in our DFT code, with a search for lower electronic states, 2 runs (72 to 89 atoms): 27 to 75 s each on 16 vCPUs (AMD EPYC, Intel Xeon).", "searches for saddles and their ends with a learned potential, and not DFT (89 atoms): 18 s on one shared H100.", "rev-vdW-DF2 force constants of an adsorbate by finite differences in our DFT code, 3 runs (89 atoms): 456 to 1,621 s each on 16 vCPUs (AMD EPYC, Intel Xeon)."]}